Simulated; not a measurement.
{"formula": "C8H12ClCu", "space_group": "P-1", "property": "orbital make-up of the electronic states", "method": {"name": "r²SCAN+rVV10, with Löwdin's projections of the states", "program": "our DFT code", "known_error": "In our tests on 61 crystals, our DFT code and VASP agreed within 0.05 eV on a centre and 1 point on a share nine times in ten, but another choice of orbitals often changes a share by 10 to 60% of itself, and typically moves a centre by 0.1 eV, or by 0.3 for an early metal's d and 0.7 for a metal's p."}, "notes": ["Our DFT code projects the states on free atoms' orbitals, made orthogonal by Löwdin's method, and our own script averages over energy, so counts and shares are approximate.", "A shell's centre is the mean energy of the middle 80% of its filled states, over all its element's atoms, and its marks are the means around their 10% and 90% points. Its count includes its share of the bonds, so a formally empty shell has one too.", "Energies are from the valence-band top, and states are counted down to −12 eV, or −17 for C 2p and Cl 3p. A shell may have gaps between its marks, so its centre is a mean and needn't be a level. Weight in a distant band can pull a mark far out, and the centre too.", "The shares of the highest filled and the lowest empty state are means over any states that are degenerate with them. Those within 0.3 eV can differ, since a flatter band nearby can outweigh that state.", "The rest of the states lies in shells that aren't named, such as most elements' outer s, or in no orbital, as between the atoms. Most metals' empty p shells aren't projected on, so their neighbours' counts and shares take in part of that weight.", "The remaining notes are on the crystal's structure and ground state.", "r²SCAN binds monovalent Cu in halides too weakly against divalent Cu and the metal, by 0.3 to 0.5 eV for each Cu atom in our tests against measurement. So it makes the real CuCl, CuBr and CuI unstable, and halides with less Cu too stable.", "r²SCAN+rVV10 puts Cu's and Ag's filled d levels too high, so such a compound's gap is typically 0.6 to 1.1 eV too narrow, and can close."], "values": {"filled_shells": {"Cu 3d": {"electrons_per_atom": 9.6, "centre_eV": -1.29, "lower_mark_eV": -3.2, "upper_mark_eV": -0.2}, "C 2p": {"electrons_per_atom": 3.2, "centre_eV": null, "lower_mark_eV": null, "upper_mark_eV": -1.9}, "H 1s": {"electrons_per_atom": 0.7, "centre_eV": -4.9, "lower_mark_eV": -9.2, "upper_mark_eV": -2.4}, "Cl 3p": {"electrons_per_atom": 5.6, "centre_eV": -2.77, "lower_mark_eV": -4.3, "upper_mark_eV": -0.5}}, "shares_within_0.3_eV_of_the_valence_band_top_percent": {"Cu 3d": 53, "C 2p": 30, "Cl 3p": 12, "H 1s": 4, "the rest": 2}, "shares_within_0.3_eV_of_the_conduction_band_bottom_percent": {"C 2p": 57, "Cu 3d": 13, "H 1s": 4, "Cl 3p": 3, "the rest": 24}, "shares_of_the_highest_filled_state_percent": {"Cu 3d": 53, "C 2p": 27, "Cl 3p": 16, "H 1s": 3, "the rest": 2}, "shares_of_the_lowest_empty_state_percent": {"C 2p": 54, "Cu 3d": 13, "H 1s": 4, "Cl 3p": 3, "the rest": 26}}, "structure": {"cell": {"a": 5.161, "b": 7.511, "c": 10.692, "alpha": 82.21, "beta": 87.88, "gamma": 81.47}, "sites": [["Cu", "2i", 0.2348, 0.4356, 0.077], ["C", "2i", 0.0763, 0.8687, 0.6585], ["C", "2i", 0.2023, 0.7273, 0.5728], ["C", "2i", 0.2163, 0.5267, 0.6286], ["C", "2i", 0.256, 0.9967, 0.6973], ["C", "2i", 0.4021, 0.9242, 0.8213], ["C", "2i", 0.4622, 0.4492, 0.7062], ["C", "2i", 0.4823, 0.4224, 0.2104], ["C", "2i", 0.4964, 0.2688, 0.1759], ["H", "2i", -0.0063, 0.7989, 0.744], ["H", "2i", 0.0911, 0.0485, 0.3908], ["H", "2i", 0.0429, 0.5092, 0.6886], ["H", "2i", 0.0892, 0.7476, 0.4862], ["H", "2i", 0.1404, 0.1272, 0.7112], ["H", "2i", 0.2116, 0.4428, 0.5528], ["H", "2i", 0.2668, 0.9398, 0.9016], ["H", "2i", 0.3679, 0.5762, 0.3569], ["H", "2i", 0.3997, 0.7549, 0.5429], ["H", "2i", 0.3983, 0.0244, 0.621], ["H", "2i", 0.4374, 0.3186, 0.7604], ["H", "2i", 0.4399, -0.0025, 0.1662], ["Cl", "2i", 0.026, 0.2927, 0.9471]], "relaxed_in": "r²SCAN+rVV10", "starting_structure": "a measured one from the Crystallography Open Database"}, "ground_state": {"method": "r²SCAN+rVV10", "program": "our DFT code", "energy_above_hull_meV_per_atom": 144, "magnetic_order": "none"}, "notes_on_the_results": {"notes": ["Part of C 2p lies far down, among the s bands, which pull its lower mark down to −10.6 eV, and can pull its centre too, which comes out at −5.06 eV, so neither is given as a value.", "The remaining notes are on the crystal's structure and ground state.", "Its volume ends 6% smaller than in the measured structure from which it began. The calculation leaves out thermal and zero-point expansion."]}, "run_times": {"this_property": ["Our DFT code, r²SCAN+rVV10 single point with density of states (44 atoms, 60 k-points, 528-point k-mesh for the density of states): 80 s on 16 vCPUs (AMD EPYC)."]}}